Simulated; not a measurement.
{"formula": "Ba2MgZn4Al3", "space_group": "P-4m2", "property": "plasma frequency and Fermi velocity", "method": {"name": "r²SCAN", "program": "The DFT code and BoltzTraP2 26.3.1", "known_error": "In our tests on 28 metals, its plasma frequencies missed the measured ones by 13% in the median and were mostly too high, most of all in the magnets Fe and FeSn, at 1.7 and 2.6 times the measured."}, "notes": ["BoltzTraP2 interpolated the bands from 594 irreducible k-points. The sums over the Fermi surface are at 300 K, without spin–orbit coupling. The plasma frequency is Drude's, unscreened. All electrons are taken to have one mean free path λ, which isn't calculated. Correlations that make electrons heavier are left out.", "These are the figures of the magnetic order that is given, and can change much with that order."], "caution": "The crystal's structure or ground state is in some doubt; see the notes after the results.", "structure": {"cell": {"a": 4.594, "c": 11.028}, "sites": [["Ba", "2g", 0, 0.5, 0.2592], ["Mg", "1a", 0, 0, 0], ["Zn", "1c", 0.5, 0.5, 0.5], ["Zn", "1d", 0, 0, 0.5], ["Zn", "2g", 0, 0.5, 0.8654], ["Al", "1b", 0.5, 0.5, 0], ["Al", "2g", 0, 0.5, 0.6213]], "relaxed_in": "r²SCAN", "starting_structure": "a calculated one from the Alexandria database"}, "values": {"plasma_frequency_eV": 4.5, "rms_fermi_velocity_1e5_m_per_s": 6.51, "resistivity_times_mean_free_path_1e-16_ohm_m2": 16.5, "lowest_plasma_frequency_eV": 4.16, "highest_plasma_frequency_eV": 4.66, "resistivity_times_mean_free_path_along_best_axis_1e-16_ohm_m2": 15.0, "resistivity_times_mean_free_path_along_worst_axis_1e-16_ohm_m2": 20.7, "spin_polarisation_of_current_percent": 8}, "ground_state": {"method": "r²SCAN", "program": "dft", "energy_above_hull_meV_per_atom": 35, "magnetic_order": "ferromagnetic", "kind_of_order_is_decided_in_this_method": false}, "notes_on_the_results": {"notes": ["The plasma frequency is 4.66 eV in the ab plane and 4.16 along c, with a root mean square of 4.50.", "The resistivity times λ is 15.0 × 10⁻¹⁶ Ω m² in the ab plane and 20.7 along c, with a harmonic mean of 16.5.", "The mean plasma frequency is 3.31 eV for the majority spin and 3.05 eV for the minority spin, which add in squares. In these sums the two spins have 0.23 and 0.20 states per eV and atom, with root-mean-square velocities of 6.54 and 6.48 × 10⁵ m/s. With one relaxation time, the current's spin polarisation is 8%, in favour of the majority spin.", "The remaining notes are on the crystal's structure and ground state.", "The magnetic order is undecided, since no order with opposed spins was tried. DFT often gives a metal weak moments that the real one lacks, so this one's may not be real."]}, "run_times": {"this_property": ["r²SCAN single point with band energies, 7 runs (10 atoms, 384 k-points, spin-polarised): from 18 s (bands at 40 k-points) to 50 s (bands at 320 k-points) on 16 vCPUs (AMD EPYC), summing to 3.9 min.", "BoltzTraP2, band interpolation and Boltzmann transport, 4 runs (10 atoms, 12 bands): from 11 s (40 irreducible k-points) to 18 s (594 irreducible k-points) on 4 vCPUs (Intel Xeon), summing to 55 s.", "Together these used 66 vCPU-minutes."]}}